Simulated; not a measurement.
{"formula": "Ba5Si2Sb", "space_group": "I4/mcm", "property": "magnetic moments under pressure", "method": {"name": "r²SCAN, from cells of slightly less and more volume with the shape and atoms relaxed, at 0 K", "program": "dft", "known_error": "In our tests of r²SCAN on three strongly magnetic metals, the net moment's fall with pressure was within 12% of the measured one in two of them, but three times too small in YFe₂, and in 29 crystals whose d ln m/d ln V was 1 or more, another meta-GGA found no magnetic order in half, and typically differed by a factor of two in the rest."}, "notes": ["The values leave out spin–orbit coupling.", "The remaining notes are on the crystal's structure and ground state.", "r²SCAN can give a metal moments that are too large, or that the real one lacks, and can choose the wrong order."], "caution": "The crystal's structure or ground state is in some doubt; see the notes after the results.", "structure": {"cell": {"a": 8.759, "c": 16.267}, "sites": [["Ba", "4c", 0, 0, 0], ["Ba", "16l", 0.1748, 0.6748, 0.1406], ["Si", "8h", 0.3979, 0.8979, 0], ["Sb", "4a", 0, 0, 0.25]], "relaxed_in": "r²SCAN", "starting_structure": "a calculated one from the Alexandria database"}, "values": {"log_moment_slope_with_log_volume": -0.11, "hydrostatic_bulk_modulus_GPa": 27.9}, "ground_state": {"method": "r²SCAN", "program": "dft", "energy_above_hull_meV_per_atom": 0, "magnetic_order": "ferromagnetic", "kind_of_order_is_decided_in_this_method": false}, "notes_on_the_results": {"notes": ["With 2% less and more volume (steps of 0.02 in ln V), and the shape and atoms relaxed, in the same magnetic order, the pressure changes by +0.58 and −0.54 GPa, which is a bulk modulus of 27.9 GPa. Each 1% of volume changes a by 0.26% and c by 0.48%.", "The integral of the spin density's size, which is 0.13 μB per atom, changes by +0.24% when squeezed and by −0.21% when stretched, so d ln m/d ln V is −0.11. The net moment doesn't change.", "The remaining notes are on the crystal's structure and ground state.", "The magnetic order is undecided, since a rougher run with opposed spins, which are slight within the atomic spheres, ended near or below parallel spins and wasn't followed up."]}, "run_times": {"this_property": ["r²SCAN relaxation in a fixed cell, 7 runs (16 atoms, 75 k-points, spin-polarised): from 15 s (1 step) to 25 s (4 steps) on 16 vCPUs (AMD EPYC), summing to 2.4 min."]}}